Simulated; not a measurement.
{"formula": "Ca3RhIn3Ge2", "space_group": "P-62m", "property": "plasma frequency and Fermi velocity", "method": {"name": "r²SCAN", "program": "The DFT code and BoltzTraP2 26.3.1", "known_error": "In our tests on 28 metals, its plasma frequencies missed the measured ones by 13% in the median and were mostly too high, most of all in the magnets Fe and FeSn, at 1.7 and 2.6 times the measured."}, "notes": ["BoltzTraP2 interpolated the bands from 96 irreducible k-points. The sums over the Fermi surface are at 300 K, without spin–orbit coupling. The plasma frequency is Drude's, unscreened. All electrons are taken to have one mean free path λ, which isn't calculated. Correlations that make electrons heavier are left out."], "values": {"plasma_frequency_eV": 3.51, "rms_fermi_velocity_1e5_m_per_s": 4.16, "resistivity_times_mean_free_path_1e-16_ohm_m2": 19.6, "lowest_plasma_frequency_eV": 3.41, "highest_plasma_frequency_eV": 3.56, "resistivity_times_mean_free_path_along_best_axis_1e-16_ohm_m2": 17.8, "resistivity_times_mean_free_path_along_worst_axis_1e-16_ohm_m2": 20.7}, "structure": {"cell": {"a": 7.339, "c": 4.392}, "sites": [["Ca", "3f", 0.4143, 0, 0], ["Rh", "1a", 0, 0, 0], ["In", "3g", 0.7579, 0, 0.5], ["Ge", "2d", "1/3", "2/3", 0.5]], "relaxed_in": "r²SCAN", "starting_structure": "a calculated one from the Alexandria database"}, "ground_state": {"method": "r²SCAN", "program": "dft", "energy_above_hull_meV_per_atom": 43, "magnetic_order": "none"}, "notes_on_the_results": {"notes": ["The plasma frequency is 3.56 eV in the ab plane and 3.41 along c, with a root mean square of 3.51. On their own k-mesh, these sums have 0.62 states per eV and atom at the Fermi level.", "The resistivity times λ is 20.7 × 10⁻¹⁶ Ω m² in the ab plane and 17.8 along c, with a harmonic mean of 19.6."]}, "run_times": {"this_property": ["r²SCAN single point with band energies, 2 runs (9 atoms, 243 k-points): 31 s (bands at 48 k-points) and 40 s (bands at 96 k-points) on 4 vCPUs (AMD EPYC).", "r²SCAN single point with band energies (9 atoms, 243 k-points, bands at 320 k-points): 22 s on 16 vCPUs (AMD EPYC).", "BoltzTraP2, band interpolation and Boltzmann transport, 2 runs (9 atoms, 5 bands): 6 s (48 irreducible k-points) and 6 s (96 irreducible k-points) on 4 vCPUs (AMD EPYC).", "Together these used 11 vCPU-minutes."]}}